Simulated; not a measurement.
{"series": "Loss of NMe2 from MCl3(NMe2) as a radical, in the gas", "what_changes": "the central atom, M", "about": "These values are gathered from the members' own records, and the series may have further members that aren't given here. A pair of members is compared in the methods that have both. The methods disagree on it if two put it in opposite orders, each by more than any stated margin, and it's otherwise too close to tell if one is within that margin. Signs are counted likewise. A percentage is null where the mean size is within the margin. Agreement between methods doesn't show that they're right.", "quantities": [{"quantity": "the reaction's enthalpy at 298 K, in kJ/mol", "methods_and_checks": [{"for": ["TiCl3(NMe2)", "ZrCl3(NMe2)", "HfCl3(NMe2)", "VCl3(NMe2)"], "about": "Single points, in Gaussian bases, on PBE0-D3(BJ) structures, with shared vibrational and spin–orbit terms. CCSD(T) is in a triple-zeta basis, with MP2's correction to quadruple zeta. A member may never have been made. The check that follows covers only the members that are marked as within it. On 30 measured transition metals' bond enthalpies (nearly all to F, Cl or methyl, and none of them to Zr or Hf), ωB97M-V is off by a mean of 18 kJ/mol (4.8%), and passes the marks that were set beforehand."}, {"for": ["SiCl3(NMe2)", "GeCl3(NMe2)", "SnCl3(NMe2)"], "about": "Single points, in Gaussian bases, on PBE0-D3(BJ) structures, with shared vibrational and spin–orbit terms. CCSD(T) is in a triple-zeta basis, with MP2's correction to quadruple zeta. A member may never have been made. The check that follows covers only the members that are marked as within it. On 36 measured main-group bond enthalpies (nearly all to H, halogens or alkyls, and none of them to Ga or In), ωB97M-V is off by a mean of 10 kJ/mol (3.1%), and passes the marks that were set beforehand."}], "members": [{"member": "TiCl3(NMe2)", "note": "ωB97M-V's reaction energy is 41 kJ/mol below CCSD(T)'s 333 (both electronic), so the main value is unsure.", "ωB97M-V": 280.7, "PBE0-D3(BJ)": 289.7, "r²SCAN-D4": 308.9, "ωB97M(2)": 316.2, "CCSD(T)": 321.5}, {"member": "ZrCl3(NMe2)", "ωB97M-V": 372.1, "PBE0-D3(BJ)": 366.2, "r²SCAN-D4": 359.5, "ωB97M(2)": 382.0, "CCSD(T)": 383.4}, {"member": "HfCl3(NMe2)", "ωB97M-V": 399.4, "PBE0-D3(BJ)": 389.1, "r²SCAN-D4": 381.7, "ωB97M(2)": 410.3, "CCSD(T)": 410.6}, {"member": "VCl3(NMe2)", "note": "ωB97M-V's reaction energy is 48 kJ/mol below CCSD(T)'s 306 (both electronic), so the main value is unsure. The DFT code warned of VCl3 in CCSD(T) (reference not lowest), so that method's value is less sure.", "ωB97M-V": 245.9, "PBE0-D3(BJ)": 256.9, "r²SCAN-D4": 283.9, "ωB97M(2)": 298.0, "CCSD(T)": 294.2}, {"member": "SiCl3(NMe2)", "ωB97M-V": 411.3, "PBE0-D3(BJ)": 384.5, "r²SCAN-D4": 367.9, "ωB97M(2)": 416.3, "CCSD(T)": 412.4}, {"member": "GeCl3(NMe2)", "ωB97M-V": 297.7, "PBE0-D3(BJ)": 284.5, "r²SCAN-D4": 268.7, "ωB97M(2)": 314.9, "CCSD(T)": 316.3}, {"member": "SnCl3(NMe2)", "ωB97M-V": 243.0, "PBE0-D3(BJ)": 228.3, "r²SCAN-D4": 213.9, "ωB97M(2)": 256.8, "CCSD(T)": 256.0}], "agreement": {"margin": 4.0, "all methods": {"on_each_member's_sign": {"agree": 7, "disagree": 0}, "on_each_pair's_order": {"agree": 17, "disagree": 3, "too_close_to_tell": 1}}, "PBE0-D3(BJ) against ωB97M-V": {"on_each_member's_sign": {"agree": 7, "disagree": 0}, "on_each_pair's_order": {"agree": 18, "disagree": 2, "too_close_to_tell": 1}, "mean_difference": -7.27, "mean_absolute_difference_as_percent_of_the_mean_size": 4.0, "mean_absolute_difference_in_changes_between_members_as_percent_of_their_mean_size": 18.6}, "r²SCAN-D4 against ωB97M-V": {"on_each_member's_sign": {"agree": 7, "disagree": 0}, "on_each_pair's_order": {"agree": 17, "disagree": 3, "too_close_to_tell": 1}, "mean_difference": -9.37, "mean_absolute_difference_as_percent_of_the_mean_size": 8.8, "mean_absolute_difference_in_changes_between_members_as_percent_of_their_mean_size": 41.5}, "ωB97M(2) against ωB97M-V": {"on_each_member's_sign": {"agree": 7, "disagree": 0}, "on_each_pair's_order": {"agree": 19, "disagree": 0, "too_close_to_tell": 2}, "mean_difference": 20.6, "mean_absolute_difference_as_percent_of_the_mean_size": 6.4, "mean_absolute_difference_in_changes_between_members_as_percent_of_their_mean_size": 22.0}, "CCSD(T) against ωB97M-V": {"on_each_member's_sign": {"agree": 7, "disagree": 0}, "on_each_pair's_order": {"agree": 18, "disagree": 1, "too_close_to_tell": 2}, "mean_difference": 20.6, "mean_absolute_difference_as_percent_of_the_mean_size": 6.4, "mean_absolute_difference_in_changes_between_members_as_percent_of_their_mean_size": 23.0}}}, {"quantity": "the length of the bond that breaks, in Å", "methods_and_checks": ["Relaxed in PBE0-D3(BJ), in the DFT code. On 33 measured gas-phase bond lengths, PBE0-D3(BJ) is off by a mean of 0.009 Å (0.5%), and passes the marks that were set beforehand."], "members": [{"member": "TiCl3(NMe2)", "PBE0-D3(BJ)": 1.826}, {"member": "ZrCl3(NMe2)", "PBE0-D3(BJ)": 1.973}, {"member": "HfCl3(NMe2)", "PBE0-D3(BJ)": 1.97}, {"member": "VCl3(NMe2)", "PBE0-D3(BJ)": 1.785}, {"member": "SiCl3(NMe2)", "PBE0-D3(BJ)": 1.685}, {"member": "GeCl3(NMe2)", "PBE0-D3(BJ)": 1.799}, {"member": "SnCl3(NMe2)", "PBE0-D3(BJ)": 1.996}]}]}